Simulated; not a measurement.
{"formula": "SnGeSiO6", "space_group": "P312", "property": "Pockels effect", "method": {"name": "r²SCAN perturbation theory for χ⁽²⁾, the Raman tensors, the Born charges and the vibrations at Γ, in a clamped cell at 0 K and at low optical frequency", "program": "The DFT code, with our own scripts for combining those by Veithen, Gonze and Ghosez's formula", "known_error": "In our tests on ten bulk crystals with gaps over 1.5 eV in r²SCAN, a main entry was typically 16% from the measured one and 0.6 to 1.3 times it, but three or four times off against films of AlN and GaN, and other entries were rougher."}, "notes": ["r is in Voigt's notation, with x along a and z along c. Symmetry gives the entries that aren't listed, and all change sign in the inverted crystal.", "Each largest value is over all polarisations of the light and directions of the field. The field's sense, which isn't given, is the one that makes r positive, and its parts' signs follow that.", "A field E changes the refractive index n by −n³rE/2.", "The values leave out spin–orbit coupling.", "The remaining notes are on the crystal's structure and ground state.", "The gap in r²SCAN is typically 20 to 30% too narrow, by our tests."], "values": {"largest_r_pm_per_V": 0.1, "largest_n3r_pm_per_V": 0.79, "largest_n3r_over_the_permittivity_along_the_field_pm_per_V": 0.07, "of_the_largest_r": {"light_polarised": "at θ = 65° from z and φ = 0° from x", "field": "at θ = 90° from z and φ = 90° from x", "electrons_part_pm_per_V": 0.08, "ions_part_pm_per_V": 0.02, "clamped_permittivity_along_the_field": 11.2, "vibrations_that_give_most": [{"frequency_cm-1": 600, "part_pm_per_V": 0.21, "kinetic_energy": "52% on Si and 48% on O"}, {"frequency_cm-1": 341, "part_pm_per_V": -0.19, "kinetic_energy": "83% on O and 15% on Ge"}, {"frequency_cm-1": 402, "part_pm_per_V": 0.09, "kinetic_energy": "79% on O and 21% on Ge"}]}, "r_pm_per_V": {"r22": -0.08, "r41": -0.05}, "electrons_parts_pm_per_V": {"r22": -0.1, "r41": 0.0}, "ions_parts_pm_per_V": {"r22": 0.02, "r41": -0.05}, "refractive_indices_for_light_polarised": {"across c": 1.971, "along c": 1.938}}, "structure": {"cell": {"a": 4.762, "c": 4.398}, "sites": [["Sn", "1a", 0, 0, 0], ["Ge", "1d", "1/3", "2/3", 0.5], ["Si", "1f", "2/3", "1/3", 0.5], ["O", "6l", 0.3647, 0.0139, 0.7259]], "relaxed_in": "r²SCAN", "starting_structure": "a calculated one from the Alexandria database"}, "ground_state": {"method": "r²SCAN", "program": "dft", "energy_above_hull_meV_per_atom": 63, "magnetic_order": "none"}, "notes_on_the_results": {"notes": ["The electrons' response keeps r²SCAN's own gap, which is about 3.1 eV on its k-mesh, though a mesh can miss the band edges. The cell is clamped, as above its acoustic resonances, so the part that a piezoelectric strain adds is left out.", "The product n³r is largest for about the same light and field as r.", "The ratio of n³r to the clamped permittivity along the field is largest for about the same light and field as r."]}, "run_times": {"this_property": ["r²SCAN DFPT Raman tensors and χ⁽²⁾ with their ground state (9 atoms, 4×4×4 k-mesh, 6×6×6 k-mesh for the density and further k-points of its own for the field's response): 22 s on 16 vCPUs (AMD EPYC).", "r²SCAN DFPT Γ-point phonons, permittivity and Born charges with their ground state (9 atoms, 150 k-points, further k-points of its own for the field's response): 43 s on 16 vCPUs (Intel Xeon).", "Together these used 17 vCPU-minutes."]}}